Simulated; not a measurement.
{"formula": "VSe2", "space_group": "R3m", "property": "magnetocrystalline anisotropy and orbital moments", "method": {"name": "r²SCAN with spin–orbit coupling, by second variation with a local stand-in for r²SCAN's exchange–correlation kernel in the spins' response", "program": "dft", "known_error": "Our tests hardly cover such a crystal, and so don't give its error."}, "notes": ["These values belong to the calculated collinear order, which may well not be the real one, and another order would have others.", "Orbital moments are means over a site's atoms, within atomic spheres, in second variation, and positive where parallel to the atom's spin.", "None of the insulators with first-row d³ or high-spin d⁵ ions that we set against measurement had a measured anisotropy over 0.3 meV per magnetic atom. Where the calculated one was larger, PBE and r²SCAN have differed by as much as a factor of two or three.", "The finest k-mesh has 1,024 points, with 78 empty bands and a smearing of 0.05 eV.", "The anisotropy is for 0 K, and includes the dipolar energy. We haven't tested the orbital moments against measurements.", "An element's sites are numbered as they come in the structure.", "The remaining notes are on the crystal's structure and ground state.", "Without a U, the gap in r²SCAN+rVV10 of a compound with moments on an open d shell can be several times too narrow.", "r²SCAN+rVV10 can choose the wrong magnetic order, or give one to a crystal that really has none."], "caution": "Some of these results are doubtful; see the notes after them.", "structure": {"cell": {"a": 3.336, "c": 19.167}, "sites": [["V", "3a", 0, 0, 0], ["Se", "3a", 0, 0, 0.2509], ["Se", "3a", 0, 0, 0.416]], "relaxed_in": "r²SCAN+rVV10", "starting_structure": "a guess, made by putting other elements into another crystal's structure, and relaxing or resizing it with learned potentials"}, "values": {"anisotropy_constant_MJ_per_m3": -0.95, "anisotropy_energy_meV_per_magnetic_atom": -0.36, "easy_plane_at_right_angles_to": "c", "direction_is_clear_of_the_known_error": null, "orbital_moments_μB": {"spins along c": {"V": -0.009, "Se1": 0.002, "Se2": 0.002}, "spins along a": {"V": 0.004, "Se1": 0.003, "Se2": 0.003}}}, "ground_state": {"method": "r²SCAN+rVV10", "program": "dft", "energy_above_hull_meV_per_atom": 5, "magnetic_order": "antiferromagnetic", "kind_of_order_is_decided_in_this_method": false}, "notes_on_the_results": {"notes": ["In the calculated order, spins are parallel out to 5.78 Å, and opposed in half of the V–V pairs at 6.67 Å and in all at 7.46 Å. The real crystal's pattern can be another.", "These values may be far off, even in sign, since it is an insulator whose V has 0 of one spin's d orbitals, and none of the other's, over 80% full.", "Spin–orbit coupling is added to the collinear state by second variation. In r²SCAN the spin moments within atomic spheres are V ±1.05, Se1 ±0.09, Se2 ±0.10 μB. Without spin–orbit coupling, and on a rough k-mesh, the gap is about 0.4 eV.", "The spins come out lying in the plane at right angles to c. Along c they cost 0.363 meV per magnetic atom more, so K = −0.95 MJ/m³, to within about 0.01 from the k-points and their smearing.", "In meV per magnetic atom, the energy along a less that along c is made of −0.348 from spin–orbit coupling in second variation and −0.015 from the dipolar fields of every atom's moment, an anion's too (without a sample's shape). Half the change in each element's spin–orbit energy is V −0.129, Se −0.203. That splits what two elements cause together equally between them, and would add up to the first part if second order were exact.", "The DFT code's own check of how the spins respond is poor here, so second variation may be far off a self-consistent result.", "The remaining notes are on the crystal's structure and ground state.", "The magnetic order is undecided, since the lowest states are too close to rank with confidence.", "The gap depends on the order: in r²SCAN+rVV10 and on the same k-points, another state, with a net moment of 1.0 μB per formula unit, has a gap that is 0.11 eV narrower."]}, "run_times": {"this_property": ["r²SCAN single point with force-theorem magnetic anisotropy, 2 runs (6 atoms, 128 k-points, spin-polarised): 43 s and 2.0 min (1,024-point k-mesh for the non-self-consistent bands) on 4 vCPUs (AMD EPYC).", "pymatgen, Ewald sums of magnetic dipoles: 1 s on 4 vCPUs (AMD EPYC).", "Together these used 11 vCPU-minutes."]}}